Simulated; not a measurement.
{"formula": "V3OF7", "space_group": "C222_1", "property": "magnetic ground state among collinear orders", "method": {"name": "r²SCAN+U (U = 1 eV on V)", "program": "dft", "known_error": "On oxides and halides with a U in our tests, it told rightly whether a magnet has a net moment or is an antiferromagnet in 158 of 184, missed measured ordered moments by 0.3 μB on average, and gave an order to 10 of 11 that really have none. Its competing phases and elements may have used any of our builds. Put on one zero, their energies agreed within 0.13 meV per atom in nine of ten, but about one magnetic run in fifty ended in another state."}, "notes": ["The moments are spins alone, and a site's is that within a sphere whose radius is about 0.4 of its atom's shortest bond.", "A label such as V1 counts that element's sites, in the structure's order.", "In our tests on five chlorides and bromides, the gap in r²SCAN with a U was up to 1.5 eV too narrow. We have tested no fluoride, whose gap may be several eV too narrow.", "With a U, an order of the d orbitals can distort a crystal far more than it really does."], "caution": "Some of these results are doubtful; see the notes after them.", "structure": {"cell": {"a": 3.952, "b": 15.006, "c": 9.809}, "sites": [["V", "4b", 0, 0.0411, 0.25], ["V", "8c", 0.0017, 0.18, 0.9259], ["O", "4b", 0, 0.7923, 0.25], ["F", "4b", 0, 0.5394, 0.25], ["F", "8c", 0.0018, 0.3023, 0.0343], ["F", "8c", 0.0044, 0.1349, 0.1159], ["F", "8c", 0.0074, 0.0526, 0.6146]], "relaxed_in": "r²SCAN+U (U = 1 eV on V)", "starting_structure": "a calculated one from the Alexandria database"}, "values": {"magnetic_order": "ferromagnetic", "kind_of_order_is_decided_in_this_method": false, "net_moment_μB_per_formula_unit": 6.0, "magnetisation_T": 0.48, "site_moments_μB": {"V1": 1.55, "V2": 1.51, "O": -0.32}, "list_of_orders": [{"order": "spins opposed in none of the V2–V2 pairs at 3.23 Å, all of the V1–V2 pairs at 3.74 Å, none at 3.80 Å and none of the V1–V1 pairs at 3.95 Å", "energy_meV_per_magnetic_atom": -0.1}, {"order": "parallel spins", "energy_meV_per_magnetic_atom": 0}, {"order": "spins opposed in all of the V2–V2 pairs at 3.23 Å, all of the V1–V2 pairs at 3.74 Å, none at 3.80 Å and none of the V1–V1 pairs at 3.95 Å", "energy_meV_per_magnetic_atom": 0.4}]}, "ground_state": {"method": "r²SCAN+U", "program": "dft", "energy_above_hull_meV_per_atom": 82}, "notes_on_the_results": {"notes": ["By their coarse meshes of k-points, the list's energies can be several meV off.", "The lowest orders that were compared lie within 1 meV per magnetic atom of each other, so in this method the crystal would order only below about 10 K, if at all, unless other pairs of spins couple more strongly.", "The crystal's structure is within 0.1 Å of space group Cmcm.", "The crystal's relaxation began in space group Cmcm with 22 atoms in the primitive cell, and didn't keep that symmetry.", "The magnetic order is undecided, since the lowest states are too close to rank with confidence. One of them has opposed spins and no net moment, and the values are for another. The pairs that O or F bridges at over 140° are V–O–V at 3.45 Å (153°); and V–F–V at 3.74 to 3.95 Å (148 to 179°).", "No state is clearly lower than this one, of those found from 23 collinear starts. The list's distances and energies, per V, are from rougher runs with fewer k-points, on the structure relaxed from parallel spins. With the two compared states relaxed and with the full k-points, the best other state lies 0.4 meV per V lower. That is so slight that parallel spins are shown by convention. The gap depends on the order: in r²SCAN+U and on the same k-points, another state, with opposed spins and no net moment, has a gap that is 0.08 eV wider. In the rougher runs, an opposed order at +1.9 meV per V has a gap in r²SCAN+U that is 0.35 eV wider than parallel spins'. The list leaves out further states, from +0.5 up.", "The electrons with a U may settle in several states, and this is the lowest that a search found in this cell. The orbitals with a U have less symmetry than the starting structure, and the atoms were free to follow."]}}